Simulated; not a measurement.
{"formula": "NbBr5", "space_group": "P-1", "property": "relaxed structure and ground state", "method": {"name": "vdW-DF-cx", "program": "VASP 6.6.1", "in_general": "The crystal is relaxed with density functional theory in VASP, a plane-wave PAW code, using vdW-DF-cx, a nonlocal van der Waals functional, with spin. DFT starts from a learned potential's guess (PET-MAD or PET-OMat) where that lies near the starting structure, and from the starting structure too where the guess goes far. A few collinear magnetic orders are tried wherever a moment survives, and the relaxation keeps the starting symmetry unless such an order lowers it. All this is at 0 K, for perfectly ordered crystals, without zero-point energy, spin–orbit coupling or a Hubbard U. VASP gives the energies, forces and stresses, and our own optimiser moves the atoms and the cell, with the stress corrected for the finite cutoff."}, "structure": {"cell": {"a": 6.494, "b": 7.071, "c": 9.6, "alpha": 109.07, "beta": 90.87, "gamma": 116.11}, "sites": [["Nb", "2i", 0.1069, 0.2213, 0.2229], ["Br", "2i", 0.076, 0.8142, 0.5619], ["Br", "2i", 0.1241, 0.6167, 0.8523], ["Br", "2i", 0.2467, 0.1867, 0.9545], ["Br", "2i", 0.3103, 0.0037, 0.2466], ["Br", "2i", 0.456, 0.5849, 0.3342]], "relaxed_in": "vdW-DF-cx", "starting_structure": "a measured one from the Crystallography Open Database", "before_relaxation": {"space_group": "P-1", "cell": {"a": 6.461, "b": 7.031, "c": 9.584, "alpha": 108.84, "beta": 90.89, "gamma": 116.16}, "sites": [["Nb", "2i", 0.1066, 0.2225, 0.2237], ["Br", "2i", 0.0778, 0.815, 0.5637], ["Br", "2i", 0.1233, 0.6183, 0.8526], ["Br", "2i", 0.2479, 0.1873, 0.9552], ["Br", "2i", 0.3074, 0.0057, 0.2482], ["Br", "2i", 0.4542, 0.5844, 0.3336]]}}, "values": {"volume_Å3_per_atom": 30.63, "density_g_per_cm3": 4.45, "formation_energy_eV_per_atom": -0.862, "band_gap_eV": 1.51, "least_direct_gap_eV": 1.59, "magnetic_order": "none"}, "measured": ["Measured at 215 K: a = 6.461 Å, b = 7.031 Å, c = 9.584 Å, α = 108.84°, β = 90.89° and γ = 116.16° (Tragl and Meyer, Zeitschrift für Kristallographie - New Crystal Structures 222, 161, 2007; COD 8102968). The relaxed volume is 1.1% larger. In the measured cell, the relaxed fractional coordinates put every atom within 0.03 Å of its measured place."], "notes_on_the_results": {"notes": ["Relaxed NbBr₅: space group P-1, 12 atoms in the primitive cell, 30.63 Å³ per atom, 4.45 g/cm³", "Neighbours: Nb has 6 Br at 2.43 to 2.72 Å [NbBr₆ octahedron, uneven bonds, angles 80 to 102°]. Br1 has 1 Nb at 2.43 Å. Br2 has 1 Nb at 2.47 Å. Br3 has 2 Nb at 2.71 and 2.72 Å (100° apart). Br4 has 1 Nb at 2.48 Å. Br5 has 1 Nb at 2.43 Å.", "The strongest bonds, judged by their lengths, form separate Nb₂Br₁₀ groups, and the shortest contact between those is Br–Br at 3.69 Å.", "Formation energy: −0.862 eV per atom, from bcc Nb (space group Im-3m) and solid Br₂ (space group Cmce).", "Magnetism: no moments survive from a start with parallel spins.", "Band gap (vdW-DF-cx): 1.51 eV, indirect, from a point near k = (0.15, −0.15, 0.04) to a point near k = (0.28, 0.19, −0.34). The least direct gap is 1.59 eV, at a point near k = (−0.18, 0.1, 0.04). Here k is in the reciprocal axes of the conventional cell."]}, "run_times": {"this_calculation": ["VASP, vdW-DF-cx single point (12 atoms, 18 k-points, spin-polarised, light settings): 2.5 min on 16 vCPUs (AMD EPYC).", "The learned potential PET-OMat, finite-difference Hessian to precondition DFT's relaxation, 2 runs (12 atoms): 10 s each on 4 vCPUs (Intel Xeon).", "VASP, vdW-DF-cx relaxation, 2 runs (12 atoms): 7.4 min (18 k-points, 5 steps) and 10 min (60 k-points, 3 steps) on 16 vCPUs (Intel Xeon).", "VASP, vdW-DF-cx single point with band energies (12 atoms, 32 k-points, bands at 193 k-points): 4.5 min on 16 vCPUs (AMD EPYC).", "Together these used 6.6 vCPU-hours."]}}